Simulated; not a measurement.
{"formula": "TaVW3", "space_group": "Cmcm", "property": "plasma frequency and Fermi velocity", "method": {"name": "r²SCAN", "program": "The DFT code and BoltzTraP2 26.3.1", "known_error": "In our tests on 28 metals, its plasma frequencies missed the measured ones by 13% in the median and were mostly too high, most of all in the magnets Fe and FeSn, at 1.7 and 2.6 times the measured."}, "notes": ["BoltzTraP2 interpolated the bands from 240 irreducible k-points. The sums over the Fermi surface are at 300 K, without spin–orbit coupling. The plasma frequency is Drude's, unscreened. All electrons are taken to have one mean free path λ, which isn't calculated. Correlations that make electrons heavier are left out."], "structure": {"cell": {"a": 4.46, "b": 15.723, "c": 4.471}, "sites": [["Ta", "4c", 0, 0.0526, 0.25], ["V", "4c", 0, 0.2491, 0.25], ["W", "4c", 0, 0.4468, 0.25], ["W", "4c", 0, 0.6543, 0.25], ["W", "4c", 0, 0.8469, 0.25]], "relaxed_in": "r²SCAN", "starting_structure": "a calculated one from the Alexandria database"}, "values": {"plasma_frequency_eV": 6.41, "rms_fermi_velocity_1e5_m_per_s": 7.11, "resistivity_times_mean_free_path_1e-16_ohm_m2": 9.44, "lowest_plasma_frequency_eV": 5.45, "highest_plasma_frequency_eV": 7.14, "resistivity_times_mean_free_path_along_best_axis_1e-16_ohm_m2": 7.75, "resistivity_times_mean_free_path_along_worst_axis_1e-16_ohm_m2": 13.6}, "ground_state": {"method": "r²SCAN", "program": "dft", "energy_above_hull_meV_per_atom": 46, "magnetic_order": "none"}, "notes_on_the_results": {"notes": ["The plasma frequency is 7.14 eV along c, 6.51 along a and 5.45 along b, with a root mean square of 6.41. On their own k-mesh, these sums have 0.49 states per eV and atom at the Fermi level.", "The resistivity times λ is 7.75 × 10⁻¹⁶ Ω m² along c, 8.69 along a and 13.6 along b, with a harmonic mean of 9.44."]}, "run_times": {"this_property": ["r²SCAN single point with band energies, 3 runs (10 atoms, 280 k-points): from 9 s (bands at 112 k-points) to 17 s (bands at 320 k-points) on 16 vCPUs (AMD EPYC), summing to 40 s.", "BoltzTraP2, band interpolation and Boltzmann transport, 2 runs (10 atoms, 11 bands): 10 s (240 irreducible k-points) and 11 s (112 irreducible k-points) on 4 vCPUs (AMD EPYC).", "Together these used 12 vCPU-minutes."]}}